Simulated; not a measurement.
{"formula": "Cs3Bi3USe8", "space_group": "R-3m", "property": "magnetic ordering temperature, exchange couplings and magnons", "method": {"name": "r²SCAN linear response, with a classical Monte Carlo", "program": "The DFT code and UppASD 6.0.2", "known_error": "Our tests had too few crystals with such spins to give its error."}, "notes": ["These values belong to the calculated collinear order, which may well not be the real one, and another order would have others.", "The spins are turned slightly, with all the electrons free to relax, and the energy is mapped on E = −Σ J e·e over pairs of unit vectors, so a positive J favours parallel spins.", "The response is on a k-mesh of 36 points, with 312 empty bands and a smearing of 0.05 eV.", "The Curie–Weiss temperature is much rougher than an ordering temperature, and can have the wrong sign where couplings compete.", "With the same couplings, quantum spins S would have mean-field and Curie–Weiss temperatures (S + 1)/S times as large as these classical ones.", "The remaining notes are on the crystal's structure and ground state.", "A partly filled 5f shell has several states in r²SCAN, and a calculation can end in one that is up to 0.1 eV per atom above the lowest, with another gap and another ranking of the magnetic orders.", "The ground state's moments on uranium are the spins alone, without the orbital moments that spin–orbit coupling brings. The real moments on uranium, and their order, may be quite different, or they may vanish.", "r²SCAN puts the filled 5f levels of uranium too high and the empty ones too low, so the real gap may be much wider than r²SCAN's.", "The ground state's band edges weren't searched for again with spin–orbit coupling, so its gap with that may be too wide. The ground state's two gaps alone don't show whether spin–orbit coupling has inverted the bands.", "With spin–orbit coupling a gap in r²SCAN+rVV10 is usually too narrow, unless the bands are inverted, so it needn't be nearer the real one than the gap without.", "r²SCAN+rVV10 can choose the wrong magnetic order, or give one to a crystal that really has none."], "caution": "Some of these results are doubtful; see the notes after them.", "values": {"neel_temperature_K": null}, "structure": {"cell": {"a": 8.484, "c": 25.466}, "sites": [["Cs", "9d", 0.5, 0, 0.5], ["Bi", "9e", 0.5, 0, 0], ["U", "3a", 0, 0, 0], ["Se", "6c", 0, 0, 0.2688], ["Se", "18h", 0.1619, 0.8381, 0.0625]], "relaxed_in": "r²SCAN+rVV10", "starting_structure": "a calculated one from the Alexandria database"}, "ground_state": {"method": "r²SCAN+rVV10", "program": "dft", "energy_above_hull_meV_per_atom": 4, "magnetic_order": "antiferromagnetic"}, "notes_on_the_results": {"notes": ["Because of the f moments of U, none of the figures below is given as a value.", "In this calculation it is an insulator. Its spins are U 2.00 μB, with what they induce around them. Spin–orbit coupling is left out, and the functional describes the f moments of U badly, so what follows may be far from the truth.", "The chief couplings in meV, each with the first atom's number of such neighbours and how their spins lie: U–U −0.37 (2 at 8.48 Å, parallel), −0.20 (4 at 8.48 Å, opposed).", "All of one atom's couplings add up to: U +0.09 meV. In such a sum each counts as positive where it favours this order. The model fades them out between 7 and 14 Å, and each sum is of the faded ones, though the chief couplings are given whole. Pairs that the crystal's symmetry relates have different couplings in this order, which no Heisenberg model on a rigid lattice would give. One cause may be that the order strains the cell, so that the pairs' lengths differ from those listed by up to 0.02 Å. The couplings are therefore averaged, and then add up to: U +0.46 meV. In the model, parallel spins lie 0.92 meV per spin above this order, with the structure held.", "Cooled in UppASD, the model ends in a spiral or canted state, 0.12 meV per spin below this order. That gain is 33.4% of the cooled state's energy. In that state the U–U pairs at 8.48 Å that are parallel in this order have a mean cosine of −0.50, and the U–U pairs at 8.48 Å that are opposed in this order have a mean cosine of −0.50. That is for the averaged couplings. With those that were calculated, a small turn lowers this order's energy markedly, so a canted state or another order may lie lower.", "In a classical Monte Carlo (UppASD) the cooled state orders at 0.82 K, against 2.7 K in mean field. That state isn't the collinear order that was calculated. Couplings from small turns may not hold so far from the calculated order, so they suggest only that turning some spins would lower it. In one direction its order has next to no stiffness, since its layers or chains are hardly coupled or since couplings cancel, and a lone layer or chain of such spins never quite orders. So the Monte Carlo's figure is only an estimate: the temperature at which the order spreads across the finite sample that was simulated, or across one of its layers. Whether and where the real crystal orders would depend on its anisotropy and on quantum fluctuations, which are left out. The Curie–Weiss temperature is −5.4 K for these classical spins.", "In our tests this response put near neighbours' couplings up to about 4 meV too far in favour of the order that it started from. With couplings as weak as these, that can decide whether the order is stable, and raise its temperature and its magnons' energies and speeds.", "The remaining notes are on the crystal's structure and ground state.", "In its magnetic order, a distortion strains the crystal by up to 0.2%, which is averaged out in the structure that is given."]}, "run_times": {"this_property": ["r²SCAN single point (30 atoms, 18 k-points, spin-polarised, light settings): 39 s on 16 vCPUs (Intel Xeon).", "r²SCAN single point with exchange couplings (30 atoms, 36 k-points, spin-polarised): 26 min on 32 vCPUs (Intel Xeon).", "UppASD, classical Heisenberg Monte Carlo temperature scan with the model's ground state (2 spins and 18 couplings per cell, supercells of some thousands of spins): 52 s on 16 vCPUs (Intel Xeon).", "Together these used 15 vCPU-hours."]}}